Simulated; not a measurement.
{"formula": "Ta0.25Hf0.75Al3", "space_group": "I4/mmm", "property": "random alloy", "of": {"alloy": "Ta1-xHfxAl3", "x": 0.75}, "method": {"name": "r²SCAN on a special quasirandom cell of 64 atoms, at 0 K and without the entropy of mixing", "program": "The DFT code, and icet 4.0 for the arrangement", "known_error": "We have no test on such alloys, and in our tests on eight alloys of two metals, the mixing energy missed the measured or fitted one by 17 meV per atom on average, and by 48 in Cu–Au."}, "notes": ["Neither end member was found to have moments, and the cell was calculated without spin.", "The cell holds only 4 Ta atoms, so it is a rough stand-in for a random alloy.", "The distances are means over each shared site's 12 nearest atoms.", "The formation energy is relative to hcp Hf, bcc Ta and fcc Al.", "Our list of phases has no other structure of this formula, so none was compared."], "values": {"mixing_energy_meV_per_atom": 1.0, "interaction_parameter_eV_per_shared_site": 0.021, "formation_energy_eV_per_atom": -0.41, "density_g_per_cm3": 6.48, "volume_Å3_per_atom": 16.65, "volume_above_vegards_law_percent": -0.1, "mean_nearest_neighbour_distances_Å": {"Ta–Al": 2.85, "Hf–Al": 2.88}}, "structure": {"cell": {"a": 3.896, "c": 8.775}, "sites": [[{"Ta": 0.25, "Hf": 0.75}, "2a", 0, 0, 0], ["Al", "2b", 0, 0, 0.5], ["Al", "4d", 0, 0.5, 0.25]], "relaxed_in": "r²SCAN", "starting_structure": "one between the relaxed TaAl3 and HfAl3, both begun in the structure of TaAl3, which is a measured one from the Crystallography Open Database"}, "ground_state": {"method": "r²SCAN", "program": "dft", "energy_above_hull_meV_per_atom": 11}, "notes_on_the_results": {"notes": ["Among measured and predicted phases the hull is of HfAl3 (I4/mmm) and TaAl3 (I4/mmm), and lies 10 meV per atom below the end members in this structure, from which the mixing energy is taken.", "The mixing energy takes the end members on the cell's own k-points, and would be 1.2 meV per atom with them on their usual meshes. In our tests on small cells of metals, the k-points left errors of up to 4 meV per atom in the mixing energy.", "The structure is the supercell's average, in TaAl3's symmetry, and the atoms lie up to 0.04 Å from its sites. A learned potential took the relaxation's first steps, and DFT finished it."]}, "run_times": {"this_property": ["r²SCAN single point, 10 runs: from 3 s (4 atoms, 512 k-points, spin-polarised, light settings) to 13 s (8 atoms, 256 k-points, spin-polarised, light settings) on 4 vCPUs, summing to 73 s.", "r²SCAN single point, 3 runs: from 13 s (4 atoms, 3,360 k-points) to 5.7 min (64 atoms, 210 k-points) on 16 vCPUs (AMD EPYC), summing to 6.2 min.", "r²SCAN relaxation, 3 runs (4 atoms): from 5 s (600 k-points, 5 steps) to 10 s (3,456 k-points, 5 steps) on 4 vCPUs (AMD EPYC), summing to 23 s.", "r²SCAN relaxation, 2 runs: 8 s (4 atoms, 3,200 k-points, 5 steps) and 2.3 min (64 atoms, 48 k-points, 4 steps) on 16 vCPUs (AMD EPYC).", "r²SCAN single point with band energies, 5 runs (4 atoms): from 3 s (800 k-points, bands at 32 k-points) to 12 s (800 k-points, bands at 969 k-points) on 4 vCPUs, summing to 37 s.", "r²SCAN single point with density of states (4 atoms, 3,087 k-points): 3 s on 16 vCPUs (AMD EPYC).", "r²SCAN+SOC single point with density of states (4 atoms, 3,087 k-points): 8 s on 16 vCPUs (AMD EPYC).", "r²SCAN+SOC single point with band energies (4 atoms, 3,087 k-points, bands at 11 k-points): 15 s on 4 vCPUs (Intel Xeon 6975P-C).", "The learned potential PET-MAD, first guess at the structure, which DFT may not use (4 atoms): 16 s on 4 vCPUs (AMD EPYC).", "The learned potential PET-MAD, relaxations of the shaken end members, with the choice of their supercell (64 atoms): 37 s on 4 vCPUs (AMD EPYC).", "icet and the learned potential PET-MAD, search for a special quasirandom structure, and its relaxation to start DFT from (64 atoms): 38 s on 4 vCPUs (AMD EPYC).", "Together these used 2.6 vCPU-hours.", "Of these, the runs added for a random alloy's supercell (methods run: r²SCAN, a learned potential) used 2.6 vCPU-hours.", "A calculation may also rest on runs that weren't added for it.", "Its runs, timed or not, include those on its pure end members."]}}